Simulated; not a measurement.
{"material": "amorphous Hf₅₇W₃₈La₅ oxide", "family": "optical oxide films and glasses", "design": {"base": "Hf", "second": "W", "second_percent": 38, "third": "La", "third_percent": 5, "fourth": null, "fourth_percent": 0}, "nominal_atomic_percent": {"Hf": 16.99, "La": 1.49, "O": 70.19, "W": 11.33}, "method": "One cell of this glass, which learned potentials quenched from the melt and DFT then relaxed. One cell's values scatter about the glass's. Springs kept the hot anions from pairing. So fast a quench leaves more disorder than a real glass has, and the composition may really crystallise or unmix. VASP then calculated the cells in r²SCAN+rVV10 at one k-point, without spin. A cell counts as relaxed if no force is over 0.15 eV/Å. A learned potential proposes how the ions follow a strain or a field, and directions in which it slides are pinned. That can leave one cell's modulus a fifth too high. The moduli are Voigt's averages, an upper bound. Neighbours are counted within 1.32 times the cation's usual distance to its three nearest anions, and their means are over the cations. The mean bond length averages each kind of bond's median. The formation energy is from the elements' crystals and molecules, whose runs had their own cutoff and k-meshes, with no correction. The electrons' responses are plain r²SCAN's. The spectrum is of independent electrons on a finer mesh, with the empty bands raised by HSE06's shift. Tauc's line is fitted where α is 30,000 to 200,000 per cm, and no gap is given where it ends well below the cells' lowest transitions. The index is at 633 nm, from ε∞ in a finite field, with that spectrum's dispersion.", "check_against_measurements": {"summary": "Against measurements on dense films and bulk glasses of oxides and oxynitrides, this method's mean error, and its root-mean-square error in a change, were: density 1% low and 5% (45 cases); Young's modulus 18% low and 21% (29 cases); index 1% high and 3% (34 cases); dielectric constant κ 3% low and 37% (76 cases); Tauc gap 13% low and 23% (31 cases, and 1 with no value). Over amorphous materials of all sorts, they were 1% high and 2% for 50 bond lengths, and 1% high and 13% for 53 coordination numbers. No formation energy or thermal conductivity was compared.", "properties": {"density": {"bar": "met", "least_change_taken_as_resolved": "12%"}, "Young's modulus": {"bar": "missed, with an error in a change of 21% (23% among films), against a bar of 11% and 64% for predicting no change", "least_change_taken_as_resolved": "26%"}, "refractive index": {"bar": "missed, with an error in a change of 4.1% among films, against a bar of 3.5% and 19% for predicting no change", "least_change_taken_as_resolved": "7%"}, "dielectric constant κ": {"bar": "missed, with an error in a change of 37% (45% among films), against a bar of 15% and 90% for predicting no change", "least_change_taken_as_resolved": "57%"}, "Tauc gap": {"bar": "missed, with an error in a change of 23%, against a bar of 9% and 39% for predicting no change", "least_change_taken_as_resolved": "26%"}, "mean bond length": {"bar": "missed, with an error in a change of 2.7% among films, against a bar of 2% and 22% for predicting no change", "least_change_taken_as_resolved": "4%"}, "mean coordination number": {"bar": "missed, with an error in a change of 13% (15% among films), against a bar of 10% and 69% for predicting no change", "least_change_taken_as_resolved": "17%"}}}, "atoms_in_the_cell": {"Hf": 17, "O": 70, "W": 12}, "density_g_per_cm3": 7.437, "youngs_modulus_gpa": 76.051, "mean_coordination": 5.552, "mean_bond_length_angstrom": 1.982, "formation_energy_ev_per_atom": -2.963, "static_dielectric_constant": 12.966, "refractive_index": 2.002, "tauc_gap_ev": 4.286, "bulk_modulus_gpa": 51.259, "shear_modulus_gpa": 30.354, "electronic_dielectric_constant": 3.838, "hse06_gap_between_levels_at_gamma_ev": 4.19, "failures": [], "structure_from_the_learned_potential": {"cubic_cell_side_angstrom": 11.454, "positions_angstrom": {"Hf": [[2.741, 6.003, 3.03], [5.607, 4.322, 2.908], [5.627, 2.716, 9.2], [6.474, 10.827, 11.379], [5.061, 8.547, 8.722], [4.683, 5.018, 11.266], [3.882, 6.442, 5.956], [9.633, 9.594, 1.513], [9.341, 3.004, 8.691], [0.377, 8.377, 4.682], [1.007, 8.146, 1.032], [7.478, 2.463, 0.788], [5.762, 0.707, 3.446], [2.164, 3.028, 11.184], [6.855, 5.672, 8.096], [9.401, 2.931, 3.425], [2.101, 6.023, 8.993]], "O": [[4.0, 0.159, 2.752], [9.372, 4.965, 3.73], [1.302, 1.484, 6.937], [6.084, 1.283, 7.803], [4.494, 5.574, 4.233], [4.057, 4.95, 1.773], [5.183, 0.166, 5.381], [5.201, 7.029, 11.402], [10.609, 11.454, 6.023], [8.068, 10.687, 6.45], [2.716, 8.563, 11.343], [2.756, 10.826, 6.887], [8.706, 1.194, 8.1], [8.864, 2.731, 10.707], [7.407, 10.871, 3.983], [2.157, 7.18, 4.634], [9.594, 2.276, 1.512], [11.405, 8.568, 2.757], [10.826, 6.611, 5.438], [6.872, 5.93, 2.654], [9.635, 5.839, 0.839], [2.113, 9.712, 2.003], [0.554, 9.091, 6.638], [2.51, 1.467, 4.5], [2.724, 5.493, 7.18], [1.219, 10.329, 4.568], [8.991, 1.483, 4.68], [8.856, 7.969, 2.516], [2.458, 2.843, 1.7], [9.888, 4.95, 9.558], [9.93, 0.02, 0.043], [5.189, 2.552, 3.655], [7.431, 3.635, 8.401], [7.848, 7.02, 4.957], [2.714, 5.094, 10.743], [5.536, 4.81, 9.438], [1.225, 0.722, 2.52], [7.508, 3.189, 2.756], [1.259, 6.322, 1.789], [7.397, 10.578, 9.439], [3.666, 9.742, 4.473], [0.256, 6.434, 8.056], [5.585, 10.187, 7.54], [4.304, 8.353, 6.598], [7.925, 9.793, 0.584], [9.858, 9.343, 4.85], [3.946, 2.689, 7.835], [10.884, 1.98, 9.536], [9.833, 11.072, 2.931], [3.453, 7.401, 8.987], [10.302, 4.032, 7.021], [3.79, 7.628, 2.167], [6.677, 0.761, 1.568], [0.797, 1.499, 0.244], [5.606, 5.774, 6.695], [11.428, 2.77, 3.638], [0.531, 6.669, 10.639], [1.499, 3.811, 8.931], [4.136, 2.994, 10.686], [6.181, 3.975, 0.763], [6.602, 7.438, 8.881], [8.785, 6.319, 7.461], [2.166, 4.244, 3.963], [0.18, 3.908, 0.099], [5.048, 9.607, 10.419], [0.258, 10.948, 8.515], [10.885, 8.907, 0.211], [5.294, 9.803, 1.384], [2.33, 1.396, 9.67], [6.459, 1.487, 10.595]], "W": [[2.238, 2.337, 8.194], [4.334, 8.445, 0.672], [10.519, 1.638, 11.325], [1.738, 2.595, 3.38], [4.238, 10.247, 6.082], [8.37, 6.495, 3.424], [10.764, 5.406, 11.064], [0.634, 10.895, 6.865], [10.424, 5.835, 6.996], [2.324, 10.968, 3.208], [9.105, 10.986, 4.614], [7.35, 0.002, 7.887]]}}, "structure_relaxed_by_dft": {"cubic_cell_side_angstrom": 11.24, "positions_angstrom": {"Hf": [[2.586, 5.826, 3.146], [5.444, 4.254, 3.121], [5.578, 2.697, 8.966], [6.304, 10.522, 11.193], [4.867, 8.28, 8.507], [4.666, 4.85, 11.237], [3.603, 6.191, 6.146], [9.512, 9.555, 1.5], [9.159, 2.962, 8.357], [0.435, 8.313, 4.612], [0.889, 7.885, 1.04], [7.355, 2.387, 0.775], [5.847, 0.927, 3.406], [2.079, 3.016, 10.748], [6.856, 5.621, 8.041], [9.21, 2.769, 3.482], [1.833, 6.211, 9.442]], "O": [[4.124, 0.201, 2.536], [9.08, 4.76, 3.776], [1.418, 1.842, 6.581], [5.919, 1.11, 7.701], [4.339, 5.476, 4.405], [3.976, 4.833, 1.942], [5.319, 0.19, 5.264], [4.93, 6.909, 11.134], [10.627, 0.129, 5.811], [8.026, 10.379, 6.367], [2.354, 7.827, 10.735], [2.915, 10.803, 6.618], [8.541, 1.092, 8.042], [8.792, 3.028, 10.503], [7.354, 10.681, 3.862], [2.125, 7.008, 4.766], [9.338, 2.282, 1.5], [0.076, 8.748, 2.664], [10.715, 6.52, 5.368], [6.67, 5.897, 2.698], [8.942, 5.406, 0.888], [2.424, 9.51, 1.447], [0.725, 9.1, 6.499], [2.529, 1.172, 4.266], [2.321, 4.707, 6.731], [1.5, 10.064, 4.338], [8.765, 1.504, 4.913], [8.911, 7.752, 2.415], [2.342, 2.785, 1.588], [9.444, 5.02, 9.163], [9.626, 0.098, 0.077], [4.79, 2.555, 3.778], [7.28, 3.517, 7.952], [7.754, 7.067, 4.871], [2.653, 5.077, 10.902], [5.845, 4.694, 9.573], [1.276, 0.537, 2.26], [7.198, 2.666, 2.965], [0.94, 6.22, 2.152], [7.224, 10.211, 9.336], [3.899, 9.495, 4.189], [0.284, 6.544, 8.06], [5.609, 9.815, 7.325], [4.115, 8.194, 6.467], [7.738, 9.519, 0.657], [9.779, 9.186, 4.797], [4.071, 2.94, 7.58], [10.638, 1.954, 9.291], [9.751, 11.071, 2.948], [3.398, 6.784, 8.388], [10.225, 4.015, 6.869], [3.434, 7.362, 2.026], [6.535, 0.665, 1.467], [0.857, 1.34, 0.06], [5.431, 5.674, 6.81], [11.202, 2.495, 3.513], [0.081, 6.306, 10.793], [1.396, 4.158, 9.007], [4.117, 2.996, 10.479], [6.108, 3.873, 1.04], [6.49, 7.372, 8.851], [8.637, 6.392, 7.2], [2.072, 4.021, 3.996], [11.228, 3.668, 0.169], [4.612, 9.437, 10.168], [0.562, 11.01, 8.324], [10.66, 8.787, 0.152], [5.191, 9.382, 1.335], [2.24, 1.889, 9.084], [6.469, 1.476, 10.357]], "W": [[2.266, 3.025, 7.623], [3.992, 8.294, 0.586], [10.378, 1.676, 11.083], [1.744, 2.424, 3.255], [4.329, 10.03, 5.828], [8.236, 6.392, 3.379], [10.073, 4.992, 10.891], [0.901, 10.919, 6.667], [10.3, 5.835, 6.955], [2.498, 10.691, 2.903], [9.0, 10.834, 4.61], [7.222, 11.114, 7.791]]}}, "run_times": ["melt and quench on the learned potential PET-MAD-S 1.6 (with VASP's single points, to correct its pressure), 6 runs (99 to 100 atoms): 9,495 to 13,658 s each on 4 vCPUs (AMD EPYC).", "r²SCAN+rVV10 relaxation in VASP, 6 runs (99 to 100 atoms): 711 to 5,359 s each on 16 vCPUs (AMD EPYC).", "r²SCAN response to a field in VASP, 4 runs (99 to 100 atoms): 3,432 to 4,765 s each on 16 vCPUs (AMD EPYC, Intel Xeon).", "r²SCAN+rVV10 force constants in VASP, 4 runs (99 to 100 atoms): 932 to 1,745 s each on 16 vCPUs (AMD EPYC).", "r²SCAN+rVV10 elastic constants in VASP, 6 runs (99 to 100 atoms): 1,037 to 2,200 s each on 16 vCPUs (AMD EPYC, Intel Xeon).", "HSE06 levels in VASP, 4 runs (99 to 100 atoms): 277 to 699 s each on 16 vCPUs (AMD EPYC).", "r²SCAN optical spectrum in VASP, 4 runs (99 to 100 atoms): 548 to 1,625 s each on 16 vCPUs (AMD EPYC).", "r²SCAN response to a field in VASP (again, by damped steps, as the Born charges had missed their sum rule) (99 atoms): 2,935 s on 16 vCPUs (AMD EPYC)."]}